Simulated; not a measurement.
{"formula": "ZnSc2O4", "space_group": "Fd-3m", "property": "Raman spectrum", "method": {"name": "harmonic modes at Γ, from force constants, Born charges and Raman tensors by perturbation theory in r²SCAN, with Placzek's formula for a powder's areas at 532 nm and 300 K, off resonance", "program": "The DFT code, with our own scripts for the modes, their symmetries and their areas", "known_error": "In our tests on 40 insulators, half of 110 measured Raman lines were met within 1.4%, and nine in ten within 7%; the line of largest area was the one that is measured strongest in 8 of 10 crystals (whose spectra we took from memory), and no efficiency was set against a measured one."}, "notes": ["Strongest means of largest area. Widths aren't calculated, and a narrow line may stand taller.", "Only a few kinds of bond are examined in naming a mode's motion, so it may also stretch others.", "The remaining notes are on the crystal's structure and ground state.", "The gap in r²SCAN is typically 20 to 30% too narrow, by our tests."], "values": {"lines_allowed_by_symmetry": 5, "strongest_line_cm-1": 387, "strongest_line_percent_of_area": 75, "strongest_line_efficiency_1e-9_per_cm_per_sr": 140, "total_efficiency_1e-9_per_cm_per_sr": 190, "lines": [{"frequency_cm-1": 169, "symmetry": "T2g", "area_percent_of_strongest": 4, "kinetic_energy_and_motion": "Zn 98%"}, {"frequency_cm-1": 387, "symmetry": "Eg", "area_percent_of_strongest": 100, "kinetic_energy_and_motion": "O 100%; stretches Sc–O"}, {"frequency_cm-1": 429, "symmetry": "T2g", "area_percent_of_strongest": 14, "kinetic_energy_and_motion": "O 98%; stretches Zn–O and Sc–O"}, {"frequency_cm-1": 566, "symmetry": "T2g", "area_percent_of_strongest": "<1", "kinetic_energy_and_motion": "O 100%; stretches Sc–O"}, {"frequency_cm-1": 633, "symmetry": "A1g", "area_percent_of_strongest": 15, "kinetic_energy_and_motion": "O 100%; stretches Zn–O and Sc–O"}], "optical_modes_by_where_symmetry_allows_them": {"Raman": "A1g + Eg + 3T2g", "infrared": "4T1u", "neither Raman nor infrared": "2A2u + 2Eu + T1g + 2T2u"}, "mean_electronic_permittivity": 4.15}, "structure": {"origin_choice": 2, "cell": {"a": 8.727}, "sites": [["Zn", "8a", 0.125, 0.125, 0.125], ["Sc", "16d", 0.5, 0.5, 0.5], ["O", "32e", 0.2587, 0.2587, 0.2587]], "relaxed_in": "r²SCAN", "starting_structure": "a calculated one from the Open Quantum Materials Database"}, "ground_state": {"method": "r²SCAN", "program": "dft", "energy_above_hull_meV_per_atom": 41, "magnetic_order": "none"}, "notes_on_the_results": {"notes": ["A separate calculation of its harmonic spectrum, by frozen waves, found no imaginary mode at its own wavevectors."]}, "run_times": {"this_property": ["r²SCAN DFPT Γ-point phonons, permittivity and Born charges with their ground state (14 atoms, 4×4×4 k-mesh, further k-points of its own for the field's response): 87 s on 4 vCPUs (Intel Xeon Platinum 8375C).", "r²SCAN DFPT Raman tensors and χ⁽²⁾ with their ground state (14 atoms, 3×3×3 k-mesh, 4×4×4 k-mesh for the density and further k-points of its own for the field's response): 22 s on 16 vCPUs (AMD EPYC).", "Together these used 12 vCPU-minutes."]}}